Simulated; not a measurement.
{"formula": "SrCa3Te4", "space_group": "Cmmm", "property": "point defect", "of": {"defect": "N on Te's site", "site": ["Te", "4i", 0, 0.2543, 0]}, "method": {"name": "HSE06 supercell at one k-point, with the atoms held where r²SCAN+rVV10 left them after a search in PBEsol, and corrected for its size", "program": "VASP 6.6.1, with our DFT code for the band gap and the permittivities, and pydefect 0.10.1 for the correction", "known_error": "Only two deep acceptors' levels were checked, which were 0.06 and 0.13 eV deeper than measured; it binds localised holes less deeply than our study in r²SCAN, by up to 2 eV in the widest gaps."}, "notes": ["The remaining notes are on the crystal's structure and ground state.", "The gap in r²SCAN+rVV10 is typically 20 to 30% too narrow, by our tests.", "With spin–orbit coupling a gap in r²SCAN+rVV10 is usually too narrow, so it needn't be nearer the real one than the gap without."], "caution": "Some of these results are doubtful; see the notes after them.", "values": {"host_band_gap_eV": 2.31, "stable_charges": [1, -1], "further_charges_may_be_stable": true, "transition_levels": [{"charges": "+1/-1", "above_valence_band_eV": 0.56, "below_conduction_band_eV": 1.75}]}, "structure": {"cell": {"a": 9.095, "b": 12.858, "c": 4.545}, "sites": [["Sr", "2a", 0, 0, 0], ["Ca", "2b", 0.5, 0, 0], ["Ca", "4f", 0.25, 0.25, 0.5], ["Te", "4h", 0.2586, 0, 0.5], ["Te", "4i", 0, 0.2543, 0]], "relaxed_in": "r²SCAN+rVV10", "starting_structure": "a calculated one from the Alexandria database"}, "ground_state": {"method": "r²SCAN+rVV10", "program": "our DFT code", "energy_above_hull_meV_per_atom": 9, "magnetic_order": "none"}, "notes_on_the_results": {"notes": ["Charges from +3 to −1 were calculated, in a supercell of 48 atoms whose images lie 12.0 Å apart. There, at one mean-value k-point, away from Γ, VASP relaxed 18 defect structures with PBEsol, and then, with r²SCAN+rVV10, the best at each charge that the defect held. A relaxation stops, often at its first step in the second functional, once it is predicted to gain under 4 meV more in the first or 8 meV in the second, and that gain is counted. One that runs out of steps may have up to 50 meV left. The size correction (after Kumagai and Oba) uses a static permittivity of 11.2. Of two sites it is on the one that is lowest at a charge of −1, by 0.09 eV in PBEsol. Its other charges were started only there, and on another site its levels may differ.", "VASP then ran HSE06 on three of the defect's structures and on the perfect cell, with the atoms held. Those are the states that were stable in r²SCAN or might become so, and the hybrid hasn't tested any other charge. The valence-band top is the perfect cell's highest level, moved by r²SCAN's step from its k-point to the true top, and the gap of 2.3 eV is HSE06's by our DFT code. These values leave out spin–orbit coupling, which narrows the ground state's gap by 0.27 eV.", "As the Fermi level rises through the gap, the defect's charge goes from +1 to −1. (+1/−1) lies 0.56 eV above the valence-band top and 1.75 eV below the conduction-band bottom. It takes more than one electron at once, but there the charge 0 lies 0.09 eV higher, so near that a negative U isn't shown.", "Counting from the valence-band top, the study from r²SCAN+rVV10's energies, in the same gap, has (+1/0) at 0.30 eV; (0/−1) at 0.46 eV. That study's energy at a charge of 0 isn't plain r²SCAN's, whose self-interaction tends to spread a carrier. The trapped hole's energy is taken from its orbital, as calculated in the same structure without that carrier.", "At a charge of −1, it has 4 Ca at 2.34 to 2.39 Å, where Te had 5 Ca at 3.16 to 3.22 Å and 1 Sr at 3.27 Å (of which 1 Sr is now 3.58 Å away and 1 Ca is now 3.85 Å away), and lies 0.5 Å off the site, and 2 Ca atoms have moved 0.9 Å towards the defect's site. At a charge of +1, it has 1 Te at 2.09 Å, 2 Ca at 2.26 Å and 1 Sr at 2.54 Å, where Te had 5 Ca at 3.16 to 3.22 Å and 1 Sr at 3.27 Å (of which 1 Sr is now 5.94 Å away and 3 Ca are now 4.06 to 6.06 Å away), and lies 3.1 Å off the site.", "With self-interaction taken out, the study in r²SCAN traps a hole 0.46 eV from the valence-band top, at a charge of 0. Methods can differ by half an eV or more on such a carrier, even on one structure.", "At a charge of +1 it has moved so far that it is really an interstitial beside a vacancy. Only the nearest neighbours are listed, so longer bonds may be left out."]}, "run_times": {"this_property": ["Our DFT code, r²SCAN single point, 2 runs (8 atoms): 9 s (32 k-points) and 18 s (128 k-points) on 4 vCPUs (AMD EPYC).", "Our DFT code, r²SCAN single point with band energies, 2 runs (8 atoms, 32 k-points): 10 s (bands at 15 k-points) and 16 s (bands at 63 k-points) on 4 vCPUs (AMD EPYC).", "Our DFT code, HSE06 single point with band energies (8 atoms, 45 k-points, bands at 1 k-point): 47 s on 16 vCPUs (Intel Xeon).", "Our DFT code, r²SCAN single point with band energies (8 atoms, 105 k-points, bands at 4 k-points): 10 s on 4 vCPUs (Intel Xeon).", "Our DFT code, r²SCAN DFPT Γ-point phonons, permittivity and Born charges with their ground state (8 atoms, 54 k-points, further k-points of its own for the field's response): 1.9 min on 16 vCPUs (Intel Xeon).", "pydefect, finite-size charge corrections, 28 runs: 1 to 3 s each on 4 vCPUs, summing to 56 s.", "Its runs, timed or not, include those on the perfect crystal, and the semilocal search for the defect's structures."]}}